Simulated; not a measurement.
{"formula": "CdMnGeCl6", "space_group": "P4_2nm", "property": "relaxed structure and formation energy", "method": {"name": "r²SCAN+U+rVV10 (U = 1.7 eV on Mn)", "program": "dft", "known_error": "On oxides and halides with a U in our tests, it missed measured formation enthalpies by 0.03 eV per atom and volumes by 2% on average. Its competing phases and elements may have used any of our builds. Put on one zero, their energies agreed within 0.13 meV per atom in nine of ten, but about one magnetic run in fifty ended in another state."}, "notes": ["A learned potential took the relaxation's first steps, and DFT finished it. No distortion of lower symmetry was looked for, except any that an order of spins or orbitals brings, so the crystal may be unstable against one.", "The hull is built from a list of measured and predicted phases of these elements, in the same method. Most of those were relaxed by a learned potential and then loosely by DFT, which in a few left the potential's cell as it was.", "The energies of the metals with a U, and of O₂, F₂ and Cl₂, each have a shift that is fitted to measured formation enthalpies.", "A label such as Cl1 counts that element's sites, in the structure's order.", "The formation energy is relative to hcp Cd, Mn's fitted energy, diamond Ge and Cl₂'s fitted energy.", "Our list of phases has no other structure of this formula, so none was compared.", "Its gap is called direct or indirect in the zone of the magnetic cell, which is twice as large as the crystal's primitive cell and folds its bands.", "In our tests on five chlorides and bromides, the gap in r²SCAN with a U was up to 1.5 eV too narrow.", "r²SCAN+U+rVV10 can choose the wrong magnetic order, or give one to a crystal that really has none."], "structure": {"cell": {"a": 6.134, "c": 11.694}, "sites": [["Cd", "2a", 0, 0, 0], ["Mn", "2a", 0, 0, 0.3339], ["Ge", "2a", 0, 0, 0.667], ["Cl", "4c", 0.1937, 0.1937, 0.1718], ["Cl", "4c", 0.1961, 0.1961, 0.4941], ["Cl", "4c", 0.2056, 0.2056, 0.8358]], "relaxed_in": "r²SCAN+U+rVV10 (U = 1.7 eV on Mn)", "before_relaxation": {"source": "a calculated one from the Alexandria database", "space_group": "P4_2nm", "cell": {"a": 6.232, "c": 11.768}, "sites": [["Cd", "2a", 0, 0, 0], ["Mn", "2a", 0, 0, 0.3343], ["Ge", "2a", 0, 0, 0.6673], ["Cl", "4c", 0.1914, 0.1914, 0.1741], ["Cl", "4c", 0.1924, 0.1924, 0.4926], ["Cl", "4c", 0.2055, 0.2055, 0.8354]]}}, "values": {"formation_energy_eV_per_atom": -1.244, "energy_above_hull_meV_per_atom": 48, "band_gap_eV": 3.39, "gap_is_direct": true, "least_direct_gap_eV": 3.39, "density_g_per_cm3": 3.42, "volume_Å3_per_atom": 24.45, "magnetic_order": "antiferromagnetic", "kind_of_order_is_decided_in_this_method": true, "net_moment_μB_per_formula_unit": 0.0, "dimensions_of_bonding": 3, "is_polar": true, "nearest_neighbours_Å": {"Mn–Cl": 2.53, "Cd–Cl": 2.62, "Ge–Cl": 2.64}, "neighbours": {"Cd": "6 Cl (4 at 2.62 and 2 at 2.64 Å) [CdCl₆ octahedron, angles 80 to 97°]", "Mn": "6 Cl (4 at 2.53 and 2 at 2.55 Å) [MnCl₆ octahedron, angles 83 to 96°]", "Ge": "6 Cl (2 at 2.64 and 4 at 2.66 Å) [GeCl₆ octahedron, angles 80 to 98°]", "Cl1": "1 Mn at 2.53 Å, 1 Cd at 2.62 Å and 1 Ge at 2.66 Å", "Cl2": "1 Mn at 2.53 Å, 1 Cd at 2.64 Å and 1 Ge at 2.64 Å", "Cl3": "1 Mn at 2.55 Å, 1 Cd at 2.62 Å and 1 Ge at 2.66 Å"}, "shortest_distances_of_other_pairs_Å": {"Cd–Ge": 3.89, "Mn–Ge": 3.89, "Cd–Mn": 3.91}, "lowest_mixture_of_other_formulas": [{"formula": "CdCl2", "space_group": "R-3m", "share_of_atoms": 0.333, "formation_energy_eV_per_atom": -1.354, "structure_is_from": "the Materials Project"}, {"formula": "MnCl2", "space_group": "R-3m", "share_of_atoms": 0.333, "formation_energy_eV_per_atom": -1.635, "structure_is_from": "the Materials Project"}, {"formula": "GeCl4", "space_group": "P2_1/c", "share_of_atoms": 0.278, "formation_energy_eV_per_atom": -1.065, "structure_is_from": "the Materials Project"}, {"formula": "Ge", "share_of_atoms": 0.056}], "energy_above_that_mixture_meV_per_atom": 48}, "notes_on_the_results": {"notes": ["Through its 6 Cl, Cd shares edges with 1 Mn and 1 Ge, and corners with 4 Mn and 4 Ge. Through its 6 Cl, Mn shares edges with 1 Cd and 1 Ge, and corners with 4 Cd and 4 Ge. Through its 6 Cl, Ge shares edges with 1 Cd and 1 Mn, and corners with 4 Cd and 4 Mn.", "Occupations of the d shells' natural orbitals, out of 1 for each spin, with U = 1.7 eV on Mn: Mn, majority 1.00 × 3, 0.99 × 2 and minority 0.09 × 2, 0.03, 0.02 × 2."]}, "run_times": {"relaxation_and_ground_state": ["The learned potential PET-OMat, first guess at the structure, which DFT may not use (18 atoms): 8 s on 4 vCPUs (AMD EPYC).", "r²SCAN+U+rVV10 single point, 5 runs (18 atoms, spin-polarised): from 22 s (16 k-points, light settings) to 32 s (36 k-points, light settings) on 4 vCPUs (Intel Xeon), summing to 2.2 min.", "r²SCAN+U+rVV10 single point, 10 runs (spin-polarised): from 6 s (36 atoms, 8 k-points, light settings) to 81 s (36 atoms, 64 k-points) on 16 vCPUs, summing to 4.5 min.", "r²SCAN+U+rVV10 relaxation (18 atoms, 32 k-points, spin-polarised, 5 steps): 24 s on 16 vCPUs (Intel Xeon).", "r²SCAN+U+rVV10 single point with band energies, 3 runs (36 atoms, 64 k-points, spin-polarised): from 91 s (bands at 64 k-points) to 3.9 min (bands at 71 k-points) on 16 vCPUs, summing to 9.0 min.", "Together these used 3.9 vCPU-hours."]}}